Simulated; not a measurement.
{"formula": "YSc2CBi", "space_group": "P4/mmm", "property": "orbital make-up of the electronic states", "method": {"name": "r²SCAN, with Löwdin's projections of the states", "program": "our DFT code", "known_error": "In our tests on 61 crystals, our DFT code and VASP agreed within 0.05 eV on a centre and 1 point on a share nine times in ten, but another choice of orbitals often changes a share by 10 to 60% of itself, and typically moves a centre by 0.1 eV, or by 0.3 for an early metal's d and 0.7 for a metal's p."}, "notes": ["Our DFT code projects the states on free atoms' orbitals, made orthogonal by Löwdin's method, and our own script averages over energy, so counts and shares are approximate.", "A shell's centre is the mean energy of the middle 80% of its filled states, over all its element's atoms, and its marks are the means around their 10% and 90% points. Its count includes its share of the bonds, so a formally empty shell has one too.", "Energies are from the Fermi level, and states are counted down to −17 eV. A shell may have gaps between its marks, so its centre is a mean and needn't be a level. Weight in a distant band can pull a mark far out, and the centre too.", "Densities of states are of both spins, and are converged to about 5%, except beside narrow peaks and in dips. Those at the Fermi level are averaged over about 0.1 eV, so beside a steep edge they take in its tail.", "The rest of the states lies in shells that aren't named, such as most elements' outer s, or in no orbital, as between the atoms. Most metals' empty p shells aren't projected on, so their neighbours' counts and shares take in part of that weight.", "The d shells of Y and Sc are wide enough to take in part of the neighbours' states, so their weight in the filled states and at the Fermi level can be too high.", "These states are calculated without spin–orbit coupling, which would split Bi 6p."], "values": {"filled_shells": {"Y 4d": {"electrons_per_atom": 2.2, "centre_eV": null, "lower_mark_eV": null, "upper_mark_eV": -0.3}, "Sc 3d": {"electrons_per_atom": 1.8, "centre_eV": -2.29, "lower_mark_eV": null, "upper_mark_eV": -0.2}, "C 2p": {"electrons_per_atom": 3.5, "centre_eV": -2.95, "lower_mark_eV": -4.5, "upper_mark_eV": -2.0}, "Bi 6s": {"electrons_per_atom": 1.6, "centre_eV": -12.04, "lower_mark_eV": -12.3, "upper_mark_eV": -11.2}, "Bi 6p": {"electrons_per_atom": 3.8, "centre_eV": -3.73, "lower_mark_eV": -4.9, "upper_mark_eV": -2.7}}, "states_at_the_fermi_level_per_eV_per_atom": 0.66, "mean_states_per_eV_per_atom_in_ranges_from_the_fermi_level": {"−1.5 to 0 eV": 0.28, "−0.3 to 0 eV": 0.63, "0 to 0.3 eV": 0.76, "0 to 1.5 eV": 1.09}, "shares_at_the_fermi_level_percent": {"Sc 3d": 62, "Y 4d": 24, "C 2p": 3, "Bi 6p": 2, "Bi 6s": 1, "the rest": 8}, "states_at_the_fermi_level_per_eV_per_atom_of_its_element": {"Y 4d": 0.79, "Sc 3d": 1.03, "C 2p": 0.091, "Bi 6s": 0.031, "Bi 6p": 0.078}}, "structure": {"cell": {"a": 4.592, "c": 4.896}, "sites": [["Y", "1a", 0, 0, 0], ["Sc", "2e", 0, 0.5, 0.5], ["C", "1b", 0, 0, 0.5], ["Bi", "1c", 0.5, 0.5, 0]], "relaxed_in": "r²SCAN", "starting_structure": "a calculated one from the Alexandria database"}, "ground_state": {"method": "r²SCAN", "program": "our DFT code", "energy_above_hull_meV_per_atom": 100, "magnetic_order": "none"}, "notes_on_the_results": {"notes": ["Part of Y 4d lies far down, among the s bands, which pull its lower mark down to −8.8 eV, and can pull its centre too, which comes out at −3.07 eV, so neither is given as a value.", "Part of Sc 3d lies far down, among the s bands, which pull its lower mark down to −6.6 eV, so that isn't given as a value.", "Within 1.5 eV of the Fermi level the density of states, per eV and atom and averaged over about 0.1 eV, is highest (1.43) at +1.05 eV. Within 1.5 eV of the Fermi level it is lowest (0.051) at −1.30 eV."]}, "run_times": {"this_property": ["Our DFT code, r²SCAN single point with density of states (5 atoms, 448 k-points, 14×14×14 k-mesh for the density of states): 28 s on 4 vCPUs (AMD EPYC)."]}}